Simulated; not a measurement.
{"formula": "Cs2VSe3", "space_group": "Cmcm", "property": "band gap", "method": {"name": "HSE06, without phonons or spin–orbit coupling", "program": "dft", "known_error": "In our tests on 44 magnetic insulators of 3d metals, HSE06 missed the measured gap, mostly an edge of absorption, by 0.7 eV on average, and was usually too wide."}, "notes": ["The least direct gap is taken within one spin.", "HSE06 can open a false gap in a magnetic chalcogenide, pnictide or intermetallic compound of V, Cr, Fe, Co or Ni that is really a metal, or make a real gap far too wide: in one of our tests three times the measured one.", "Coordinates of k are in the reciprocal axes of the conventional cell.", "The remaining notes are on the crystal's structure and ground state.", "r²SCAN+rVV10 can choose the wrong magnetic order, or give one to a crystal that really has none."], "caution": "The crystal's structure or ground state is in some doubt; see the notes after the results.", "structure": {"cell": {"a": 12.595, "b": 9.411, "c": 6.786}, "sites": [["Cs", "8g", 0.1556, 0.1666, 0.25], ["V", "4c", 0, 0.5851, 0.25], ["Se", "4c", 0, 0.8295, 0.25], ["Se", "8e", 0.3717, 0, 0]], "relaxed_in": "r²SCAN+rVV10", "starting_structure": "a calculated one from the Open Quantum Materials Database"}, "values": {"band_gap_eV": 1.38, "gap_type": "indirect", "valence_top_at": "Γ", "conduction_bottom_at": "zone-boundary point k = (1, 0, 0)", "least_direct_gap_eV": 1.42, "least_direct_gap_at": "zone-boundary point k = (1, 0, 0)"}, "ground_state": {"method": "r²SCAN+rVV10", "program": "dft", "energy_above_hull_meV_per_atom": 22, "band_gap_eV": 0.92, "magnetic_order": "ferromagnetic", "kind_of_order_is_decided_in_this_method": false}, "notes_on_the_results": {"notes": ["Both edges belong to the majority spin.", "The remaining notes are on the crystal's structure and ground state.", "Another structure of this formula, one built by analogy with a form of CsRbVSe₃, in space group C2/m, lies 7 meV per atom below the crystal.", "The magnetic order is undecided, since the lowest states are too close to rank with confidence.", "The gap depends on the order: in r²SCAN+rVV10 and on the same k-points, another state, with opposed spins and no net moment, has a gap that is 0.05 eV wider."]}, "run_times": {"this_property": ["HSE06 single point with band energies, 2 runs (12 atoms, 3×3×3 k-mesh, bands at 7 k-points, spin-polarised): 93 s to 1.7 min each on 16 vCPUs (Intel Xeon).", "PBEsol+U single point, 2 runs (12 atoms, 8 k-points, spin-polarised): 9 to 12 s each on 4 vCPUs (Intel Xeon).", "PBEsol+U search for the lowest filling of the orbitals (12 atoms, 8 k-points, spin-polarised, light settings): 75 s on 4 vCPUs (Intel Xeon).", "Together these used 59 vCPU-minutes."]}}